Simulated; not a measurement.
{"formula": "Co2NbGa", "space_group": "P6_3/mmc", "property": "electric field gradients and quadrupole couplings", "method": {"name": "r²SCAN", "program": "dft", "known_error": "In our tests on 74 crystals, none a known magnet or with a U, 83 quadrupole couplings lay typically 10% from the measured ones, but small ones can be far off, and in four salts with nearly degenerate d orbitals Fe's Mössbauer splittings were mostly 1.6 to 3 times too large."}, "notes": ["The gradients are for atoms at rest. Vzz is the tensor's principal value of largest size. A coupling is the size of eQVzz/h, for the isotope's tabulated quadrupole moment Q (Stone, IAEA, INDC(NDS)-0833, 2021).", "The gradients are those of the magnetic state, whose order, uneven filling of the orbitals or slight distortion can give a site a gradient or an asymmetry that the structure's symmetry forbids. Where it makes a site's atoms differ, the largest is given. An NQR line leaves out the hyperfine field of that order, which would split it.", "The remaining notes are on the crystal's structure and ground state.", "r²SCAN puts the magnetic metals Cr, Fe and Co too low in energy beside many of their compounds, so one that has been made can seem unstable, most of all where that element is among its competing phases.", "r²SCAN can give a metal moments that are too large, or that the real one lacks, and can choose the wrong order."], "caution": "Some of these results are doubtful; see the notes after them.", "values": {"sites": {"Co": {"Vzz_1e21_V_per_m2": -2.1, "asymmetry": 0.42, "isotope": "59Co", "quadrupole_coupling_size_MHz": 21.3, "highest_NQR_line_MHz": 4.49}, "Nb": {"Vzz_1e21_V_per_m2": -4.94, "asymmetry": 0.19, "isotope": "93Nb", "quadrupole_coupling_size_MHz": 38.2, "highest_NQR_line_MHz": 6.35}, "Ga": {"Vzz_1e21_V_per_m2": 9.85, "asymmetry": 0.17, "Vzz_axis": "along c", "isotope": "69Ga", "quadrupole_coupling_size_MHz": 40.7, "highest_NQR_line_MHz": 20.5}}}, "structure": {"cell": {"a": 4.047, "c": 7.678}, "sites": [["Co", "4f", "1/3", "2/3", 0.5977], ["Nb", "2c", "1/3", "2/3", 0.25], ["Ga", "2a", 0, 0, 0]], "relaxed_in": "r²SCAN", "starting_structure": "a calculated one from the Open Quantum Materials Database"}, "ground_state": {"method": "r²SCAN", "program": "dft", "energy_above_hull_meV_per_atom": 122, "magnetic_order": "antiferromagnetic"}, "notes_on_the_results": {"notes": ["By Löwdin's projections, Ga's p orbital along the axis of Vzz holds 0.80 electrons, and the two across it 0.96 each on average. These counts move charge from anions to cations, so they compare only between sites with like neighbours, and to about 0.03 electron. In our tests an imbalance of under 0.2 electron followed the gradient poorly.", "At Co and Nb, a coarser mesh of k-points may change the gradient by up to a quarter, or by 0.04 × 10²¹ V/m² where it is small.", "The remaining notes are on the crystal's structure and ground state.", "The crystal lies 122 meV per atom above another structure of this formula, a measured one (COD 1524143) in space group Fm-3m.", "In its magnetic order, a distortion strains the crystal by up to 0.6%, which is averaged out in the structure that is given."]}, "run_times": {"this_property": ["r²SCAN single point with electric field gradients, 2 runs (16 atoms, spin-polarised): 31 s (384 k-points) and 43 s (840 k-points) on 16 vCPUs (AMD EPYC).", "r²SCAN single point (16 atoms, 384 k-points, spin-polarised): 96 s on 16 vCPUs (Intel Xeon).", "Together these used 45 vCPU-minutes."]}}